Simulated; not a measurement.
{"formula": "Sr2ZnReO6", "space_group": "I4/m", "property": "plasma frequency and Fermi velocity", "method": {"name": "r²SCAN", "program": "The DFT code and BoltzTraP2 26.3.1", "known_error": "In our tests on 28 metals, its plasma frequencies missed the measured ones by 13% in the median and were mostly too high, most of all in the magnets Fe and FeSn, at 1.7 and 2.6 times the measured."}, "notes": ["BoltzTraP2 interpolated the bands from 1234 irreducible k-points. The sums over the Fermi surface are at 300 K, without spin–orbit coupling, averaged over magnetic domains. The plasma frequency is Drude's, unscreened. All electrons are taken to have one mean free path λ, which isn't calculated. Correlations that make electrons heavier are left out.", "These are the figures of the magnetic order that is given, and can change much with that order.", "The remaining notes are on the crystal's structure and ground state.", "Without a U, r²SCAN can turn an insulating oxide or halide with moments into a metal.", "The magnetic orders were compared without spin–orbit coupling, which is strong on Re, and can change which is lowest.", "r²SCAN can give a metal moments that are too large, or that the real one lacks, and can choose the wrong order."], "caution": "Some of these results are doubtful; see the notes after them.", "values": {"plasma_frequency_eV": 0.91, "rms_fermi_velocity_1e5_m_per_s": 1.25, "resistivity_times_mean_free_path_1e-16_ohm_m2": 83.8, "lowest_plasma_frequency_eV": 0.82, "highest_plasma_frequency_eV": 0.95, "resistivity_times_mean_free_path_along_best_axis_1e-16_ohm_m2": 80.6, "resistivity_times_mean_free_path_along_worst_axis_1e-16_ohm_m2": 91.0, "spin_polarisation_of_current_percent": 100}, "structure": {"cell": {"a": 5.538, "c": 8.071}, "sites": [["Sr", "4d", 0, 0.5, 0.25], ["Zn", "2a", 0, 0, 0], ["Re", "2b", 0, 0, 0.5], ["O", "4e", 0, 0, 0.2596], ["O", "8h", 0.219, 0.3023, 0]], "relaxed_in": "r²SCAN", "starting_structure": "a measured one from the Crystallography Open Database"}, "ground_state": {"method": "r²SCAN", "program": "dft", "energy_above_hull_meV_per_atom": 19, "magnetic_order": "ferromagnetic"}, "notes_on_the_results": {"notes": ["The plasma frequency is 0.95 eV in the ab plane and 0.82 along c, with a root mean square of 0.91.", "The resistivity times λ is 80.6 × 10⁻¹⁶ Ω m² in the ab plane and 91.0 along c, with a harmonic mean of 83.8.", "The mean plasma frequency is 0.91 eV for the majority spin and 0.00 eV for the minority spin, which add in squares. In these sums the two spins have 0.25 and 0.00 states per eV and atom. With one relaxation time, the current's spin polarisation is 100%, in favour of the majority spin.", "In this method it has few carriers, whose number rests on a slight overlap of the bands, so these figures are only rough.", "The remaining notes are on the crystal's structure and ground state.", "A distortion to a lower symmetry strains the crystal by up to 0.4% and shifts atoms by up to 0.01 Å, which is averaged out in the structure that is given."]}, "run_times": {"this_property": ["r²SCAN single point with band energies, 5 runs (10 atoms, 9×9×9 k-mesh, spin-polarised): from 26 s (bands at 320 k-points) to 42 s (bands at 1,234 k-points) on 16 vCPUs (AMD EPYC), summing to 2.5 min.", "BoltzTraP2, band interpolation and Boltzmann transport, 3 runs (10 atoms, 4 bands): from 4 s (168 irreducible k-points) to 9 s (1,234 irreducible k-points) on 4 vCPUs (Intel Xeon), summing to 17 s.", "Together these used 42 vCPU-minutes."]}}